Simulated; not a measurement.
{"formula": "Cu3Zn(P2O7)2", "space_group": "P2_1/c", "property": "band gap", "method": {"name": "HSE06, without phonons or spin–orbit coupling", "program": "dft", "known_error": "In our tests on nine magnetic oxides of copper, HSE06's gap was always wider than the measured one, by 1.4 eV on average."}, "notes": ["Whether the gap is direct is judged in the zone of the magnetic cell, which is twice as large as the crystal's primitive cell and folds its bands.", "Excitations within a partly filled d shell can absorb light far below this gap.", "The remaining notes are on the crystal's structure and ground state.", "r²SCAN can choose the wrong magnetic order, or give one to a crystal that really has none."], "values": {"band_gap_eV": 3.93, "gap_type": "direct", "least_direct_gap_eV": 3.93, "sizes_of_the_largest_moments_within_atomic_spheres_μB": {"Cu": 0.8}}, "structure": {"cell": {"a": 7.083, "b": 7.808, "c": 9.255, "beta": 107.1}, "sites": [["Cu", "2a", 0, 0, 0], ["Cu", "4e", 0.1724, 0.1339, 0.5035], ["Zn", "2b", 0.5, 0, 0], ["P", "4e", 0.1157, 0.7147, 0.8016], ["P", "4e", 0.4276, 0.0395, 0.3007], ["O", "4e", 0.0088, 0.5955, 0.8786], ["O", "4e", 0.0259, 0.7108, 0.6275], ["O", "4e", 0.1494, 0.6088, 0.374], ["O", "4e", 0.3335, 0.6408, 0.8272], ["O", "4e", 0.3455, 0.1795, 0.3789], ["O", "4e", 0.3541, 0.5126, 0.1453], ["O", "4e", 0.357, 0.0713, 0.1276]], "relaxed_in": "r²SCAN", "starting_structure": "a calculated one from the Materials Project"}, "ground_state": {"method": "r²SCAN", "program": "dft", "energy_above_hull_meV_per_atom": 52, "band_gap_eV": 1.2, "magnetic_order": "antiferromagnetic"}, "run_times": {"this_property": ["HSE06 single point with band energies (88 atoms, 9 k-points, bands at 2 k-points, spin-polarised): 1.7 min on 32 vCPUs (AMD EPYC)."]}}